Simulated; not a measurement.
{"formula": "LuTe", "space_group": "Fm-3m", "property": "Bader charges", "method": {"name": "r²SCAN+rVV10, with Bader's analysis of the density", "program": "our DFT code", "known_error": "In our tests on over 100 crystals, our DFT code's and VASP's mean charges of an element differed by 0.01 e in the median, and by about 0.3 e at most, in perchlorates, where our DFT code's match a calculation with all the electrons."}, "notes": ["A Bader charge is not an oxidation state: in a salt it's usually smaller, and in an alloy it also counts how the atoms share the space.", "Our own script averages the atoms' charges, and gives any maximum of the density on a bond between two like atoms of a non-metal or metalloid to those atoms.", "Electrons between the atoms, as in an electride, count as an atom's unless the density has a maximum there.", "The values leave out spin–orbit coupling.", "The remaining notes are on the crystal's structure and ground state.", "A real form can lie above another if it is made at high pressure or temperature. DFT can also misrank two forms, as r²SCAN puts rutile above anatase, and hcp Co above bcc."], "caution": "The crystal's structure or ground state is in some doubt; see the notes after the results.", "structure": {"cell": {"a": 5.99}, "sites": [["Lu", "4a", 0, 0, 0], ["Te", "4b", 0.5, 0.5, 0.5]], "relaxed_in": "r²SCAN+rVV10", "starting_structure": "a measured one from the Crystallography Open Database"}, "values": {"mean_charges_e": {"Lu": 1.58, "Te": -1.58}, "mean_basin_volumes_Å3": {"Lu": 16.3, "Te": 37.4}}, "ground_state": {"method": "r²SCAN+rVV10", "program": "our DFT code", "energy_above_hull_meV_per_atom": 68, "magnetic_order": "none"}, "notes_on_the_results": {"notes": ["The remaining notes are on the crystal's structure and ground state.", "Another structure of this formula, one from the Materials Project in space group P-6m2, lies 62 meV per atom below the crystal."]}, "run_times": {"this_property": ["Our DFT code, r²SCAN+rVV10 single point with Bader charges (2 atoms, 16×16×16 k-mesh): 10 s on 4 vCPUs (AMD EPYC)."]}}